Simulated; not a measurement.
{"formula": "LaAg5F8", "space_group": "I-4m2", "property": "Bader charges", "method": {"name": "r²SCAN, with Bader's analysis of the density", "program": "our DFT code", "known_error": "In our tests on over 100 crystals, our DFT code's and VASP's mean charges of an element differed by 0.01 e in the median, and by about 0.3 e at most, in perchlorates, where our DFT code's match a calculation with all the electrons."}, "notes": ["A Bader charge is not an oxidation state: in a salt it's usually smaller, and in an alloy it also counts how the atoms share the space.", "Our own script averages the atoms' charges, and gives any maximum of the density on a bond between two like atoms of a non-metal or metalloid to those atoms.", "The remaining notes are on the crystal's structure and ground state.", "r²SCAN puts Cu's and Ag's filled d levels too high, so such a compound's gap is typically 1 to 2 eV too narrow, and can close."], "structure": {"cell": {"a": 7.572, "c": 7.46}, "sites": [["Ag", "2a", 0, 0, 0], ["Ag", "8i", 0.2474, 0, 0.3272], ["La", "2c", 0, 0.5, 0.25], ["F", "8i", 0.2014, 0, 0.6492], ["F", "8i", 0.3133, 0, 0.0197]], "relaxed_in": "r²SCAN", "starting_structure": "a calculated one from the Alexandria database"}, "values": {"mean_charges_e": {"Ag": 0.75, "La": 2.37, "F": -0.76}, "mean_basin_volumes_Å3": {"Ag": 18.1, "La": 17.3, "F": 13.2}}, "ground_state": {"method": "r²SCAN", "program": "our DFT code", "energy_above_hull_meV_per_atom": 41, "magnetic_order": "none"}, "run_times": {"this_property": ["Our DFT code, r²SCAN single point with Bader charges (14 atoms, 192 k-points): 21 s on 4 vCPUs (AMD EPYC)."]}}